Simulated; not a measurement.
{"formula": "ZnTe", "space_group": "F-43m", "property": "barrier to an ion's migration", "of": {"ion": "Te", "charge": -2, "mechanism": "vacancy", "path": "the easiest"}, "method": {"name": "r²SCAN+rVV10 in a supercell, on paths from nudged elastic bands in the learned potential PET-MAD", "program": "The DFT code, with UPET 0.3.1 and ASE 3.30 for the paths", "known_error": "For doubly charged ions in crystals without moments we have compared only four barriers with measurements, which plain r²SCAN missed by 0.1 to 0.3 eV, three of them too low."}, "notes": ["The barrier is the least energy, above the lowest form of one isolated vacancy, at which the hops that were found join into an endless path. The energy to make the vacancy, its binding to other defects, and zero-point motion are left out.", "The potential's own values and the size corrections come from structures that the learned potential PET-MAD relaxed and DFT didn't. The potential was trained on r²SCAN, and has no notion of charge.", "Each energy has its own size correction, for the strain between the defect and its periodic copies, which the potential finds in a cell of 324 atoms. By a sum over point charges, the charge's interaction with its copies makes the barrier too high by about 0.7 eV divided by the static permittivity, which wasn't calculated.", "Fixed settings of the search for hops, unless a run says otherwise: BFGS relaxes the defect's forms to 0.015 eV/Å or for 150 steps, whichever comes first. A band starts with 5 to 9 images between its ends, and has springs of 1 eV/Å² and the improved tangent. FIRE moves it to 0.3 eV/Å or for 25 steps, and then, with its top image climbing and looser limits for the others, to 0.04 eV/Å or for 80 steps. A band that passes a resting place is split there. A top image that hasn't settled is then moved on its own, by BFGS. A hop is given up if its ends relax to other places, if over 0.12 eV/Å is left on its top image, or if an atom jumps over 2.2 Å between images. In a larger cell BFGS relaxes each form and saddle to 0.01 eV/Å or for 110 steps, with a saddle kept from moving along its band. Any band still running 120 minutes into the search is stopped, and so is any relaxation at 180 minutes.", "Fixed settings of DFT's correction of a hop: it takes up to 10 quasi-Newton steps, which start from the potential's force constants and move no atom over 0.2 Å. They end once the next is predicted to change the energy by under 0.02 eV, or 0.06 after the last that is allowed, and that change is added. A saddle whose first forces reach 0.15 eV/Å (rms) is also tested by a step off it.", "The values leave out spin–orbit coupling.", "The remaining notes are on the crystal's structure and ground state.", "The gap in r²SCAN+rVV10 is typically 20 to 30% too narrow, by our tests.", "With spin–orbit coupling a gap in r²SCAN+rVV10 is usually too narrow, so it needn't be nearer the real one than the gap without."], "caution": "Some of these results are doubtful; see the notes after them.", "values": {"barrier_eV": 1.85, "path_crosses_the_crystal": "in all three directions", "hops_calculated_in_DFT": [{"between": "two Te sites", "length_Å": 4.3, "direction": "along ⟨110⟩", "saddle_above_the_lowest_form_eV": 1.85}], "neighbours_of_the_moving_ion": {"at_the_limiting_saddle": "1 Zn at 2.54 Å, 4 more Zn at 3.05 to 3.11 Å and 2 Te at 3.72 Å", "nearest_other_atom_there": "Zn at 4.39 Å", "nearest_Zn_there_had_they_not_moved": "1.99 Å", "nearest_Zn_when_it_is_on_its_lattice_site": "4 at 2.63 Å"}, "size_correction_in_the_barrier_eV": 0.02, "by_the_learned_potential_alone": {"barrier_eV": 1.73, "energies_along_the_limiting_hop_without_size_correction_eV": [0.0, 0.18, 0.84, 1.26, 1.52, 1.71, 1.48, 1.11, 0.47, 0.09, 0.0], "limiting_hop_bows_by_Å": 0.4}}, "structure": {"cell": {"a": 6.082}, "sites": [["Zn", "4a", 0, 0, 0], ["Te", "4c", 0.25, 0.25, 0.25]], "relaxed_in": "r²SCAN+rVV10", "starting_structure": "a measured one from the Crystallography Open Database"}, "ground_state": {"method": "r²SCAN+rVV10", "program": "dft", "energy_above_hull_meV_per_atom": 0, "magnetic_order": "none"}, "notes_on_the_results": {"notes": ["The supercell has 54 atoms and repeats every 12.9 Å, with the crystal's lattice held. The vacancy is made by removing Te²⁻, against a uniform background charge, so no polaron goes with it.", "For the vacancy, DFT's energy is that of a structure which the potential relaxed and DFT didn't, since DFT's forces on it were already small.", "On the potential's vacancy and saddle, r²SCAN+rVV10 found forces of 0.08 eV/Å (rms). Relaxing the saddle in r²SCAN+rVV10 moved atoms by up to 0.12 Å. That took 1 step for the saddle.", "In the supercell the potential has 1.71 eV for the saddle that limits its own easiest path, and on the same structures, with no atom moved, a second potential, PET-OMat, has 1.25 eV.", "The search follows a limited number of forms and hops, and can miss a lower path. Of 2 candidate hops, 1 was followed to a saddle."]}, "run_times": {"this_property": ["The learned potential PET-MAD, relaxations and nudged elastic bands for a vacancy's hops (53 atoms, at least 1 path, minima and saddles relaxed again with 323 atoms): 1.7 min on 16 vCPUs (AMD EPYC).", "The learned potential PET-MAD, finite-difference Hessian to precondition DFT's steps, 2 runs (53 atoms): 31 to 39 s each on 4 vCPUs.", "r²SCAN+rVV10 single point, 3 runs (53 atoms, 1 k-point, charged cell): 7.3 to 14 min each on 4 vCPUs (Intel Xeon), summing to 28 min.", "Together these used 2.4 vCPU-hours."]}}